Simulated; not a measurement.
{"formula": "HfTi3O8", "space_group": "P-1", "property": "phonon spectrum", "method": {"name": "harmonic phonons by finite displacements in r²SCAN", "program": "The DFT code for the forces and phonopy 4.13 for the interpolation, with our own scripts for the force constants and sums", "known_error": "In our tests of r²SCAN on insulators without moments, the highest optical frequency at Γ, without any longitudinal shift, was typically 1.3% from the measured one (91 crystals) and the entropy at 298 K 1.2% (62), with nine in ten within about 6 and 4%, but one soft polar mode was 30% too low."}, "notes": ["The force constants are from frozen waves at 12 distinct wavevectors, on a superlattice that is at least 13 Å across.", "The LO–TO splitting is from Born charges and ε∞ found by perturbation theory with r²SCAN.", "The optical frequencies at Γ are without the shift of the longitudinal modes.", "The sums over the modes are given whether or not the crystal survives to each temperature, and leave out anharmonicity and thermal expansion.", "An instability between the calculated wavevectors could be missed, as could a weak one to a uniform strain.", "The Debye temperature is that of a Debye spectrum with the same mean frequency, and can lie far from the usual one, which rests on the sound waves.", "The dispersion's lines are in the reciprocal axes of the conventional cell, and run from Γ up to the wave that doubles the primitive cell. A point with * is interpolated, which is least sure for the lowest branches, and can make a real mode imaginary. At ζ = 0 the longitudinal modes have their shift for that direction.", "Wavevectors q are in the reciprocal axes of the conventional cell.", "The values leave out spin–orbit coupling.", "The remaining notes are on the crystal's structure and ground state.", "The gap in r²SCAN is typically 20 to 30% too narrow, by our tests."], "values": {"has_imaginary_modes": false, "highest_frequency_cm-1": 841, "optical_frequencies_at_gamma_cm-1": [81, 103, 110, 122, 135, 149, 151, 169, 179, 188, 203, 221, 224, 239, 240, 243, 245, 253, 267, 278, 283, 286, 286, 298, 309, 309, 314, 321, 332, 348, 348, 358, 361, 370, 372, 377, 380, 404, 408, 421, 429, 459, 464, 479, 490, 494, 495, 501, 514, 522, 536, 539, 539, 565, 568, 580, 586, 592, 605, 619, 656, 658, 676, 728, 736, 745, 785, 801, 816], "highest_longitudinal_frequency_at_gamma_cm-1": 841, "frequencies_at_zone_boundary_cm-1": {"q = (0, 0, 1/2)": [48, 51, 64, 69, 114, 122, 122, 132, 147, 154, 169, 176, 195, 205, 205, 213, 231, 234, 250, 254, 261, 266, 278, 284, 288, 294, 299, 303, 318, 321, 324, 333, 333, 341, 344, 361, 368, 382, 383, 401, 424, 427, 428, 452, 459, 459, 475, 486, 494, 501, 519, 527, 529, 542, 553, 561, 567, 574, 590, 591, 601, 611, 633, 650, 708, 713, 740, 742, 786, 796, 803, 820], "q = (0, 1/2, 0)": [65, 82, 98, 119, 127, 138, 149, 157, 167, 183, 184, 205, 206, 221, 228, 234, 245, 250, 252, 261, 267, 274, 283, 284, 290, 305, 309, 316, 329, 332, 337, 340, 348, 349, 360, 371, 383, 387, 403, 424, 425, 431, 442, 450, 456, 467, 475, 483, 493, 495, 499, 507, 513, 523, 528, 531, 562, 568, 580, 592, 605, 616, 660, 669, 672, 684, 702, 723, 751, 778, 783, 801], "q = (0, 1/2, 1/2)": [72, 92, 110, 113, 142, 143, 153, 158, 165, 179, 189, 194, 207, 218, 222, 231, 232, 251, 253, 261, 276, 278, 285, 291, 302, 304, 308, 324, 326, 327, 328, 337, 338, 344, 360, 380, 384, 401, 402, 410, 423, 438, 446, 452, 460, 461, 481, 481, 491, 495, 498, 512, 512, 515, 527, 529, 569, 575, 591, 598, 601, 602, 624, 644, 695, 699, 714, 720, 759, 770, 794, 794], "q = (1/2, 0, 0)": [73, 100, 103, 115, 116, 131, 138, 148, 152, 158, 162, 185, 188, 202, 204, 207, 237, 238, 245, 258, 272, 274, 278, 284, 295, 298, 308, 313, 324, 329, 330, 341, 344, 346, 356, 362, 381, 395, 397, 406, 414, 423, 428, 442, 444, 456, 463, 470, 477, 481, 522, 525, 536, 547, 551, 560, 568, 573, 585, 586, 592, 600, 616, 642, 682, 691, 725, 748, 751, 772, 807, 825], "q = (1/2, 0, 1/2)": [80, 95, 103, 118, 126, 131, 143, 154, 158, 160, 172, 183, 192, 193, 201, 201, 218, 234, 241, 262, 267, 272, 280, 289, 296, 302, 308, 311, 322, 331, 337, 339, 342, 354, 357, 377, 386, 387, 391, 408, 412, 418, 422, 431, 448, 454, 461, 465, 480, 498, 498, 537, 543, 548, 558, 563, 568, 578, 580, 582, 588, 606, 619, 629, 695, 707, 709, 717, 773, 782, 805, 814], "q = (1/2, 1/2, 0)": [105, 111, 115, 122, 128, 141, 142, 159, 169, 170, 205, 209, 220, 221, 230, 234, 237, 248, 262, 263, 271, 272, 280, 282, 293, 307, 316, 318, 322, 333, 341, 357, 359, 374, 379, 381, 398, 400, 410, 412, 415, 427, 432, 447, 449, 460, 468, 485, 486, 492, 507, 516, 528, 538, 543, 551, 556, 563, 567, 567, 589, 591, 604, 614, 683, 692, 710, 735, 744, 762, 807, 815], "q = (1/2, 1/2, 1/2)": [112, 112, 119, 128, 131, 144, 148, 157, 179, 192, 204, 206, 213, 216, 227, 237, 240, 240, 249, 249, 268, 271, 276, 289, 300, 300, 313, 323, 329, 337, 345, 361, 369, 372, 376, 378, 387, 389, 404, 412, 415, 432, 438, 440, 444, 463, 472, 484, 488, 490, 512, 525, 530, 535, 544, 546, 557, 560, 568, 570, 582, 597, 608, 613, 685, 686, 705, 716, 763, 789, 796, 801]}, "dispersion_cm-1": {"(ζ, 0, 0)": {"ζ = 0": [0, 0, 0, 81, 103, 111, 122, 139, 149, 160, 169, 179, 190, 203, 223, 224, 240, 240, 244, 245, 253, 267, 279, 283, 286, 288, 303, 309, 311, 321, 332, 334, 348, 348, 358, 370, 370, 374, 380, 401, 408, 421, 429, 448, 459, 471, 479, 490, 494, 499, 514, 522, 534, 539, 539, 565, 568, 578, 585, 592, 605, 616, 647, 656, 676, 681, 728, 745, 785, 801, 806, 830], "ζ = 1/4*": [49, 66, 95, 112, 114, 119, 130, 140, 146, 161, 168, 172, 194, 200, 206, 218, 238, 246, 248, 256, 260, 265, 275, 281, 287, 292, 301, 309, 315, 329, 332, 341, 347, 349, 360, 365, 381, 384, 390, 402, 412, 420, 424, 443, 445, 468, 474, 475, 485, 497, 512, 527, 532, 543, 550, 564, 569, 576, 585, 588, 599, 610, 619, 659, 679, 686, 726, 744, 772, 787, 803, 826], "ζ = 1/2": [73, 100, 103, 115, 116, 131, 138, 148, 152, 158, 162, 185, 188, 202, 204, 207, 237, 238, 245, 258, 272, 274, 278, 284, 295, 298, 308, 313, 324, 329, 330, 341, 344, 346, 356, 362, 381, 395, 397, 406, 414, 423, 428, 442, 444, 456, 463, 470, 477, 481, 522, 525, 536, 547, 551, 560, 568, 573, 585, 586, 592, 600, 616, 642, 682, 691, 725, 748, 751, 772, 807, 825]}, "(0, ζ, 0)": {"ζ = 0": [0, 0, 0, 81, 103, 110, 122, 136, 149, 151, 169, 180, 188, 203, 221, 223, 239, 240, 245, 245, 253, 267, 279, 283, 286, 293, 306, 309, 309, 321, 326, 332, 348, 353, 358, 363, 370, 377, 380, 391, 408, 420, 429, 450, 459, 479, 481, 493, 494, 499, 514, 522, 534, 537, 539, 565, 568, 580, 586, 592, 605, 615, 656, 658, 676, 694, 728, 742, 749, 785, 801, 816], "ζ = 1/4*": [40, 56, 95, 111, 117, 126, 136, 150, 154, 163, 180, 186, 195, 211, 222, 227, 233, 243, 252, 260, 269, 274, 278, 287, 297, 302, 310, 313, 317, 324, 330, 334, 342, 351, 358, 369, 372, 378, 392, 400, 416, 419, 437, 448, 455, 470, 479, 488, 495, 496, 514, 515, 523, 535, 544, 551, 560, 571, 584, 585, 609, 616, 658, 663, 672, 690, 716, 735, 748, 780, 793, 808], "ζ = 1/2": [65, 82, 98, 119, 127, 138, 149, 157, 167, 183, 184, 205, 206, 221, 228, 234, 245, 250, 252, 261, 267, 274, 283, 284, 290, 305, 309, 316, 329, 332, 337, 340, 348, 349, 360, 371, 383, 387, 403, 424, 425, 431, 442, 450, 456, 467, 475, 483, 493, 495, 499, 507, 513, 523, 528, 531, 562, 568, 580, 592, 605, 616, 660, 669, 672, 684, 702, 723, 751, 778, 783, 801]}, "(0, 0, ζ)": {"ζ = 0": [0, 0, 0, 81, 103, 113, 122, 137, 149, 151, 169, 180, 188, 203, 223, 224, 240, 240, 243, 245, 253, 274, 283, 284, 286, 294, 300, 309, 309, 315, 321, 332, 348, 349, 358, 362, 370, 377, 380, 392, 408, 420, 429, 459, 459, 479, 482, 491, 494, 497, 514, 522, 523, 539, 539, 565, 566, 568, 581, 592, 605, 618, 656, 658, 676, 728, 736, 744, 785, 800, 801, 820], "ζ = 1/4*": [25, 35, 63, 72, 92, 118, 126, 139, 148, 154, 171, 175, 193, 204, 212, 223, 230, 236, 243, 254, 262, 274, 276, 280, 291, 294, 297, 307, 311, 316, 327, 332, 337, 347, 351, 361, 370, 378, 384, 395, 417, 421, 428, 455, 457, 469, 481, 491, 491, 500, 517, 525, 527, 541, 544, 563, 566, 571, 583, 592, 602, 619, 640, 653, 692, 722, 739, 743, 786, 798, 802, 820], "ζ = 1/2": [48, 51, 64, 69, 114, 122, 122, 132, 147, 154, 169, 176, 195, 205, 205, 213, 231, 234, 250, 254, 261, 266, 278, 284, 288, 294, 299, 303, 318, 321, 324, 333, 333, 341, 344, 361, 368, 382, 383, 401, 424, 427, 428, 452, 459, 459, 475, 486, 494, 501, 519, 527, 529, 542, 553, 561, 567, 574, 590, 591, 601, 611, 633, 650, 708, 713, 740, 742, 786, 796, 803, 820]}}, "density_of_states": {"bin_width_cm-1": 50, "percent_of_modes": [0, 3, 7, 7, 8, 10, 10, 8, 8, 7, 8, 8, 4, 3, 4, 3, 2]}, "mean_frequency_cm-1": 398, "mean_frequency_by_element_cm-1": {"Hf": 167, "Ti": 308, "O": 460}, "debye_temperature_of_the_mean_frequency_K": 763, "widest_gap_cm-1": 0, "zero_point_energy_meV_per_atom": 73.9, "vibrational_free_energy_meV_per_atom": {"50 K": 74, "100 K": 73, "200 K": 66, "298 K": 53, "600 K": -22, "1000 K": -177}, "vibrational_entropy_J_per_K_mol_atoms": {"50 K": 0.7, "100 K": 3.1, "200 K": 9.8, "298 K": 16.2, "600 K": 30.8, "1000 K": 42.8}, "isochoric_heat_capacity_J_per_K_mol_atoms": {"50 K": 1.7, "100 K": 6.0, "200 K": 13.7, "298 K": 18.2, "600 K": 22.8, "1000 K": 24.1}, "isochoric_specific_heat_at_298_K_J_per_g_K": 0.485, "mean_on_site_force_constant_N_per_m": {"Hf": 406, "Ti": 328, "O": 230}, "rms_displacement_along_one_axis_at_298_K_Å": {"Hf": 0.056, "Ti": 0.065, "O": 0.076}, "rms_displacement_along_one_axis_at_0_K_Å": {"Hf": 0.027, "Ti": 0.039, "O": 0.054}, "rms_displacement_by_axis_at_298_K_Å": {"Hf": {"a": 0.056, "b": 0.056, "c": 0.057}, "Ti": {"a": 0.066, "b": 0.065, "c": 0.064}, "O": {"a": 0.073, "b": 0.077, "c": 0.078}}}, "structure": {"cell": {"a": 4.891, "b": 5.16, "c": 9.853, "alpha": 91.16, "beta": 90.99, "gamma": 99.23}, "sites": [["Hf", "2i", 0.2148, 0.2923, 0.228], ["Ti", "2i", 0.2172, 0.2761, 0.7245], ["Ti", "2i", 0.2349, 0.7904, 0.5234], ["Ti", "2i", 0.2372, 0.7901, 0.0265], ["O", "2i", 0.0377, 0.0412, 0.3764], ["O", "2i", 0.0461, 0.0427, 0.8702], ["O", "2i", 0.0598, 0.5562, 0.3781], ["O", "2i", 0.0687, 0.5327, 0.881], ["O", "2i", 0.4231, 0.6312, 0.6524], ["O", "2i", 0.4411, 0.1368, 0.5934], ["O", "2i", 0.4409, 0.6567, 0.1605], ["O", "2i", 0.4441, 0.1448, 0.0863]], "relaxed_in": "r²SCAN", "starting_structure": "an ordered model of a disordered alloy, made by putting other elements into a structure from the Materials Project or the Crystallography Open Database and relaxing it with the learned potential PET-OMat"}, "ground_state": {"method": "r²SCAN", "program": "dft", "energy_above_hull_meV_per_atom": 50, "magnetic_order": "none"}, "notes_on_the_results": {"notes": ["The zone's boundary is listed only where a wave doubles the cell. The softest mode there has 47% of its kinetic energy on Hf, 28% on Ti and 26% on O, and moves the atoms mostly along b.", "The spectrum has no gap wider than 6 cm⁻¹."]}, "run_times": {"this_property": ["r²SCAN single point, 478 runs: from 12 s (24 atoms, 64 k-points) to 2.0 min (96 atoms, 16 k-points) on 16 vCPUs, summing to 6.1 h.", "r²SCAN DFPT permittivity and Born charges with their ground state (24 atoms, 64 k-points, further k-points of its own for the field's response): 26 s on 16 vCPUs (AMD EPYC).", "phonopy, phonon spectrum and thermal properties from given force constants (24 atoms): 52 s on 4 vCPUs (Intel Xeon).", "phonopy, phonon density of states from given force constants (24 atoms): 18 s on 4 vCPUs (Intel Xeon).", "phonopy, phonon dispersion from given force constants (24 atoms): 2 s on 4 vCPUs (Intel Xeon).", "Together these used 98 vCPU-hours."]}}